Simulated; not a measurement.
{"material": "amorphous In₀.₇B₀.₃O₁.₀₉N₀.₂₇ on 4H-SiC", "family": "amorphous insulators on GaN and silicon carbide", "design": {"channel": "4H-SiC", "host": "In", "guest": "B", "share": 0.3, "nitrogen": 0.2}, "what": "one periodic stack of amorphous In₀.₇B₀.₃O₁.₀₉N₀.₂₇ and 4H-SiC(0001), with two interfaces", "formula": "In35B15C120H24N16O63Si120", "method": "Quenched from the melt with the learned potential PET-MAD, and partly relaxed in r²SCAN with the channel's inner planes held. The barriers use this stack's line-up, HSE06 edges for the channel, and dielectric-dependent PBE0 edges for the vibrating glass. The channel is two mirrored halves, whose backs are capped with hydrogen and face each other across a gap.", "check_against_measurements": {"summary": "Barriers for holes were compared with 18 photoemission values from three groups, mostly of simple oxides on GaN. A change of insulator within one group's values was 0.63 eV off, against 1.03 eV for predicting no change, but among the metal oxides alone it was hardly better than predicting no change. Barriers for electrons failed the same check (1.6 eV off, no better than no change), and oxynitrides, the interface's own dipole and the other properties are unchecked.", "properties": {"barrier for holes": {"bar": "missed, with an error in a change of 0.63 eV, where 0.5 was allowed and predicting no change gives 1.03", "least_change_taken_as_resolved": "0.65 eV"}}, "failed": {"barrier for electrons": "an error in a change of 1.63 eV, against a bar of 0.50 and 1.60 for predicting no change"}}, "caveats": ["By our own rule, a cell is partly crystallised if its cations' strongest Bragg peak is over half a perfect crystal's. Glassy ones have 0.15 to 0.4 of it, and some lie between.", "The hybrid's gaps of these glasses can miss those of real films by about 2 eV either way. Silica's is 9.9 eV against a measured 8.9 (Afanas'ev and Stesmans, 2000), and MgO's barriers on GaN are 2.3 eV for holes and 0.1 for electrons, against a measured 1.2 and 2.8 (Supardan and colleagues, 2019)."], "caution": "Some of these results are doubtful; see the notes after them.", "quench_ps": 13.8, "partly_crystallised": false, "strongest_bragg_peak_of_the_cations": 0.209, "barriers_ev": {"electrons": -1.753, "holes": 1.52}, "r2scan_gap_at_one_k_point_ev": 0.966, "largest_force_left_ev_angstrom": 0.885, "structure_from_learned_potential": {"lattice_angstrom": [[9.228, 5.328, 0.0], [-9.228, 5.328, 0.0], [0.0, 0.0, 46.671]], "sites_fractional": [["Si", 0.9996, 0.5019, 0.587], ["Si", 0.1644, 0.8354, 0.587], ["Si", 0.0042, 0.0053, 0.5883], ["Si", 0.1677, 0.337, 0.5873], ["Si", 0.333, 0.6668, 0.5865], ["Si", 0.3371, 0.1707, 0.587], ["Si", 0.4991, 0.4986, 0.5858], ["Si", 0.6678, 0.8351, 0.5878], ["Si", 0.4999, 0.0014, 0.5845], ["Si", 0.6659, 0.3375, 0.5885], ["Si", 0.8328, 0.6708, 0.5872], ["Si", 0.8337, 0.1712, 0.5876], ["C", 0.1673, 0.6686, 0.5738], ["C", 0.3327, 0.0016, 0.5733], ["C", 0.1683, 0.1699, 0.5743], ["C", 0.3329, 0.5015, 0.5733], ["C", 0.5012, 0.8336, 0.5736], ["C", 0.5017, 0.3347, 0.573], ["C", 0.6661, 0.6691, 0.5737], ["C", 0.8348, 0.0032, 0.5752], ["C", 0.6678, 0.1706, 0.5741], ["C", 0.8333, 0.5033, 0.5743], ["C", 0.9992, 0.8375, 0.5738], ["C", 0.0004, 0.3352, 0.5739], ["Si", 0.1666, 0.6668, 0.5333], ["Si", 0.3328, 0.0003, 0.533], ["Si", 0.1668, 0.167, 0.5335], ["Si", 0.3329, 0.5, 0.533], ["Si", 0.5002, 0.8328, 0.533], ["Si", 0.5005, 0.3334, 0.533], ["Si", 0.6667, 0.6672, 0.5333], ["Si", 0.8337, 0.0004, 0.5338], ["Si", 0.6672, 0.168, 0.5333], ["Si", 0.833, 0.5006, 0.5336], ["Si", 0.9997, 0.8342, 0.5334], ["Si", 0.0, 0.3335, 0.5334], ["C", 0.1667, 0.5, 0.5199], ["C", 0.3333, 0.8333, 0.5199], ["C", 0.1667, 1.0, 0.5199], ["C", 0.3333, 0.3333, 0.5199], ["C", 0.5, 0.6667, 0.5199], ["C", 0.5, 0.1667, 0.5199], ["C", 0.6667, 0.5, 0.5199], ["C", 0.8333, 0.8333, 0.5199], ["C", 0.6667, 1.0, 0.5199], ["C", 0.8333, 0.3333, 0.5199], ["C", 0.0, 0.6667, 0.5199], ["C", 0.0, 0.1667, 0.5199], ["Si", 0.1667, 0.5, 0.4793], ["Si", 0.3333, 0.8333, 0.4793], ["Si", 0.1667, 1.0, 0.4793], ["Si", 0.3333, 0.3333, 0.4793], ["Si", 0.5, 0.6667, 0.4793], ["Si", 0.5, 0.1667, 0.4793], ["Si", 0.6667, 0.5, 0.4793], ["Si", 0.8333, 0.8333, 0.4793], ["Si", 0.6667, 1.0, 0.4793], ["Si", 0.8333, 0.3333, 0.4793], ["Si", 0.0, 0.6667, 0.4793], ["Si", 0.0, 0.1667, 0.4793], ["C", 0.1667, 0.6667, 0.4658], ["C", 0.3333, 0.0, 0.4658], ["C", 0.1667, 0.1667, 0.4658], ["C", 0.3333, 0.5, 0.4658], ["C", 0.5, 0.8333, 0.4658], ["C", 0.5, 0.3333, 0.4658], ["C", 0.6667, 0.6667, 0.4658], ["C", 0.8333, 0.0, 0.4658], ["C", 0.6667, 0.1667, 0.4658], ["C", 0.8333, 0.5, 0.4658], ["C", 0.0, 0.8333, 0.4658], ["C", 0.0, 0.3333, 0.4658], ["Si", 0.1667, 0.6667, 0.4253], ["Si", 0.3333, 0.0, 0.4253], ["Si", 0.1667, 0.1667, 0.4253], ["Si", 0.3333, 0.5, 0.4253], ["Si", 0.5, 0.8333, 0.4253], ["Si", 0.5, 0.3333, 0.4253], ["Si", 0.6667, 0.6667, 0.4253], ["Si", 0.8333, 0.0, 0.4253], ["Si", 0.6667, 0.1667, 0.4253], ["Si", 0.8333, 0.5, 0.4253], ["Si", 0.0, 0.8333, 0.4253], ["Si", 0.0, 0.3333, 0.4253], ["C", 1.0, 0.5, 0.412], ["C", 0.1667, 0.8333, 0.412], ["C", 0.0, 0.0, 0.412], ["C", 0.1667, 0.3333, 0.412], ["C", 0.3333, 0.6667, 0.412], ["C", 0.3333, 0.1667, 0.412], ["C", 0.5, 0.5, 0.412], ["C", 0.6667, 0.8333, 0.412], ["C", 0.5, 1.0, 0.412], ["C", 0.6667, 0.3333, 0.412], ["C", 0.8333, 0.6667, 0.412], ["C", 0.8333, 0.1667, 0.412], ["Si", 1.0, 0.5, 0.3714], ["Si", 0.1667, 0.8333, 0.3714], ["Si", 0.0, 0.0, 0.3714], ["Si", 0.1667, 0.3333, 0.3714], ["Si", 0.3333, 0.6667, 0.3714], ["Si", 0.3333, 0.1667, 0.3714], ["Si", 0.5, 0.5, 0.3714], ["Si", 0.6667, 0.8333, 0.3714], ["Si", 0.5, 1.0, 0.3714], ["Si", 0.6667, 0.3333, 0.3714], ["Si", 0.8333, 0.6667, 0.3714], ["Si", 0.8333, 0.1667, 0.3714], ["C", 0.1667, 0.6667, 0.3579], ["C", 0.3333, 0.0, 0.3579], ["C", 0.1667, 0.1667, 0.3579], ["C", 0.3333, 0.5, 0.3579], ["C", 0.5, 0.8333, 0.3579], ["C", 0.5, 0.3333, 0.3579], ["C", 0.6667, 0.6667, 0.3579], ["C", 0.8333, 0.0, 0.3579], ["C", 0.6667, 0.1667, 0.3579], ["C", 0.8333, 0.5, 0.3579], ["C", 0.0, 0.8333, 0.3579], ["C", 0.0, 0.3333, 0.3579], ["H", 0.1667, 0.6667, 0.3349], ["H", 0.3333, 0.0, 0.3349], ["H", 0.1667, 0.1667, 0.3349], ["H", 0.3333, 0.5, 0.3349], ["H", 0.5, 0.8333, 0.3349], ["H", 0.5, 0.3333, 0.3349], ["H", 0.6667, 0.6667, 0.3349], ["H", 0.8333, 0.0, 0.3349], ["H", 0.6667, 0.1667, 0.3349], ["H", 0.8333, 0.5, 0.3349], ["H", 0.0, 0.8333, 0.3349], ["H", 0.0, 0.3333, 0.3349], ["Si", 0.0048, 0.5039, 0.001], ["Si", 0.1628, 0.838, 0.0006], ["Si", 0.9946, 0.9982, 0.0004], ["Si", 0.1659, 0.3358, 0.999], ["Si", 0.3265, 0.6678, 0.9998], ["Si", 0.3352, 0.1715, 0.9991], ["Si", 0.5004, 0.5027, 0.9998], ["Si", 0.6509, 0.8289, 0.9986], ["Si", 0.4996, 0.0047, 0.9985], ["Si", 0.6707, 0.334, 0.9998], ["Si", 0.8406, 0.6719, 0.0], ["Si", 0.833, 0.1679, 0.9988], ["C", 0.166, 0.6721, 0.0145], ["C", 0.333, 0.0041, 0.0125], ["C", 0.1656, 0.1676, 0.0128], ["C", 0.3326, 0.5024, 0.0131], ["C", 0.4929, 0.8344, 0.0135], ["C", 0.5012, 0.3354, 0.0131], ["C", 0.6675, 0.6694, 0.0125], ["C", 0.8255, 0.9961, 0.0124], ["C", 0.6668, 0.1671, 0.0137], ["C", 0.8357, 0.5022, 0.0134], ["C", 0.9998, 0.8372, 0.0153], ["C", 0.9998, 0.3339, 0.0135], ["Si", 0.1669, 0.6679, 0.0542], ["Si", 0.3336, 0.0009, 0.0533], ["Si", 0.1667, 0.1669, 0.0534], ["Si", 0.3332, 0.5004, 0.0535], ["Si", 0.499, 0.8337, 0.0536], ["Si", 0.5, 0.3335, 0.0535], ["Si", 0.6671, 0.6677, 0.0533], ["Si", 0.8312, 0.9987, 0.0532], ["Si", 0.6668, 0.1665, 0.0535], ["Si", 0.8337, 0.5002, 0.0537], ["Si", 0.9999, 0.8339, 0.0545], ["Si", 0.9997, 0.333, 0.0536], ["C", 0.1667, 0.5, 0.0673], ["C", 0.3333, 0.8333, 0.0673], ["C", 0.1667, 1.0, 0.0673], ["C", 0.3333, 0.3333, 0.0673], ["C", 0.5, 0.6667, 0.0673], ["C", 0.5, 0.1667, 0.0673], ["C", 0.6667, 0.5, 0.0673], ["C", 0.8333, 0.8333, 0.0673], ["C", 0.6667, 1.0, 0.0673], ["C", 0.8333, 0.3333, 0.0673], ["C", 0.0, 0.6667, 0.0673], ["C", 0.0, 0.1667, 0.0673], ["Si", 0.1667, 0.5, 0.1079], ["Si", 0.3333, 0.8333, 0.1079], ["Si", 0.1667, 1.0, 0.1079], ["Si", 0.3333, 0.3333, 0.1079], ["Si", 0.5, 0.6667, 0.1079], ["Si", 0.5, 0.1667, 0.1079], ["Si", 0.6667, 0.5, 0.1079], ["Si", 0.8333, 0.8333, 0.1079], ["Si", 0.6667, 1.0, 0.1079], ["Si", 0.8333, 0.3333, 0.1079], ["Si", 0.0, 0.6667, 0.1079], ["Si", 0.0, 0.1667, 0.1079], ["C", 0.1667, 0.6667, 0.1214], ["C", 0.3333, 0.0, 0.1214], ["C", 0.1667, 0.1667, 0.1214], ["C", 0.3333, 0.5, 0.1214], ["C", 0.5, 0.8333, 0.1214], ["C", 0.5, 0.3333, 0.1214], ["C", 0.6667, 0.6667, 0.1214], ["C", 0.8333, 0.0, 0.1214], ["C", 0.6667, 0.1667, 0.1214], ["C", 0.8333, 0.5, 0.1214], ["C", 0.0, 0.8333, 0.1214], ["C", 0.0, 0.3333, 0.1214], ["Si", 0.1667, 0.6667, 0.1619], ["Si", 0.3333, 0.0, 0.1619], ["Si", 0.1667, 0.1667, 0.1619], ["Si", 0.3333, 0.5, 0.1619], ["Si", 0.5, 0.8333, 0.1619], ["Si", 0.5, 0.3333, 0.1619], ["Si", 0.6667, 0.6667, 0.1619], ["Si", 0.8333, 0.0, 0.1619], ["Si", 0.6667, 0.1667, 0.1619], ["Si", 0.8333, 0.5, 0.1619], ["Si", 0.0, 0.8333, 0.1619], ["Si", 0.0, 0.3333, 0.1619], ["C", 1.0, 0.5, 0.1752], ["C", 0.1667, 0.8333, 0.1752], ["C", 0.0, 0.0, 0.1752], ["C", 0.1667, 0.3333, 0.1752], ["C", 0.3333, 0.6667, 0.1752], ["C", 0.3333, 0.1667, 0.1752], ["C", 0.5, 0.5, 0.1752], ["C", 0.6667, 0.8333, 0.1752], ["C", 0.5, 1.0, 0.1752], ["C", 0.6667, 0.3333, 0.1752], ["C", 0.8333, 0.6667, 0.1752], ["C", 0.8333, 0.1667, 0.1752], ["Si", 1.0, 0.5, 0.2158], ["Si", 0.1667, 0.8333, 0.2158], ["Si", 0.0, 0.0, 0.2158], ["Si", 0.1667, 0.3333, 0.2158], ["Si", 0.3333, 0.6667, 0.2158], ["Si", 0.3333, 0.1667, 0.2158], ["Si", 0.5, 0.5, 0.2158], ["Si", 0.6667, 0.8333, 0.2158], ["Si", 0.5, 1.0, 0.2158], ["Si", 0.6667, 0.3333, 0.2158], ["Si", 0.8333, 0.6667, 0.2158], ["Si", 0.8333, 0.1667, 0.2158], ["C", 0.1667, 0.6667, 0.2293], ["C", 0.3333, 0.0, 0.2293], ["C", 0.1667, 0.1667, 0.2293], ["C", 0.3333, 0.5, 0.2293], ["C", 0.5, 0.8333, 0.2293], ["C", 0.5, 0.3333, 0.2293], ["C", 0.6667, 0.6667, 0.2293], ["C", 0.8333, 0.0, 0.2293], ["C", 0.6667, 0.1667, 0.2293], ["C", 0.8333, 0.5, 0.2293], ["C", 0.0, 0.8333, 0.2293], ["C", 0.0, 0.3333, 0.2293], ["H", 0.1667, 0.6667, 0.2522], ["H", 0.3333, 0.0, 0.2522], ["H", 0.1667, 0.1667, 0.2522], ["H", 0.3333, 0.5, 0.2522], ["H", 0.5, 0.8333, 0.2522], ["H", 0.5, 0.3333, 0.2522], ["H", 0.6667, 0.6667, 0.2522], ["H", 0.8333, 0.0, 0.2522], ["H", 0.6667, 0.1667, 0.2522], ["H", 0.8333, 0.5, 0.2522], ["H", 0.0, 0.8333, 0.2522], ["H", 0.0, 0.3333, 0.2522], ["O", 0.3621, 0.4194, 0.8987], ["O", 0.691, 0.7792, 0.8047], ["O", 0.0133, 0.8251, 0.9224], ["In", 0.5034, 0.838, 0.8354], ["In", 0.1479, 0.161, 0.9437], ["B", 0.255, 0.303, 0.8856], ["In", 0.2746, 0.7136, 0.892], ["O", 0.9992, 0.615, 0.8224], ["O", 0.1836, 0.1664, 0.9004], ["In", 0.5001, 0.6534, 0.6477], ["In", 0.1876, 0.0908, 0.769], ["B", 0.8435, 0.0054, 0.8374], ["O", 0.4301, 0.7424, 0.7933], ["B", 0.3996, 0.0349, 0.8385], ["N", 0.8656, 0.8718, 0.7538], ["O", 0.4025, 0.997, 0.6634], ["O", 0.2992, 0.5981, 0.7095], ["In", 0.54, 0.3743, 0.6548], ["B", 0.7255, 0.4716, 0.7663], ["N", 0.1081, 0.6243, 0.6726], ["O", 0.3768, 0.2574, 0.7876], ["O", 0.9446, 0.0264, 0.8171], ["N", 0.1165, 0.6007, 0.9205], ["N", 0.6827, 0.5164, 0.9148], ["N", 0.5324, 0.5443, 0.6797], ["In", 0.7392, 0.4166, 0.8394], ["O", 0.3472, 0.1801, 0.6217], ["O", 0.2169, 0.2987, 0.7418], ["O", 0.545, 0.3931, 0.8531], ["O", 0.9003, 0.7542, 0.6799], ["O", 0.8703, 0.9677, 0.8645], ["O", 0.5013, 0.0114, 0.964], ["In", 0.7067, 0.7032, 0.9414], ["O", 0.6657, 0.3404, 0.6234], ["B", 0.0126, 0.8056, 0.9513], ["B", 0.5179, 0.0433, 0.6458], ["O", 0.9928, 0.9908, 0.9653], ["O", 0.1486, 0.5948, 0.7742], ["In", 0.096, 0.4283, 0.6557], ["In", 0.9099, 0.8031, 0.8001], ["N", 0.1155, 0.8731, 0.7808], ["O", 0.8788, 0.297, 0.6691], ["In", 0.3682, 0.3165, 0.828], ["In", 0.7086, 0.1652, 0.8665], ["O", 0.9878, 0.3228, 0.8107], ["B", 0.1031, 0.6843, 0.7001], ["N", 0.8732, 0.6966, 0.9641], ["O", 0.3738, 0.1142, 0.7457], ["O", 0.1684, 0.3356, 0.9644], ["In", 0.6476, 0.9898, 0.6977], ["In", 0.1988, 0.1845, 0.6492], ["B", 0.446, 0.7422, 0.9473], ["O", 0.3123, 0.0932, 0.8429], ["O", 0.9983, 0.4984, 0.6219], ["O", 0.0371, 0.5216, 0.9668], ["O", 0.669, 0.834, 0.6239], ["In", 0.1032, 0.0333, 0.8619], ["N", 0.309, 0.6653, 0.9624], ["O", 0.36, 0.2164, 0.6803], ["O", 0.1434, 0.8443, 0.9658], ["In", 0.9007, 0.1503, 0.7802], ["In", 0.0029, 0.163, 0.7144], ["O", 0.512, 0.5099, 0.9649], ["O", 0.8329, 0.9964, 0.6854], ["In", 0.8009, 0.3516, 0.7131], ["N", 0.2759, 0.6899, 0.847], ["O", 0.6772, 0.0336, 0.7713], ["O", 0.9136, 0.5856, 0.8692], ["In", 0.8479, 0.8672, 0.6513], ["O", 0.4208, 0.9939, 0.8106], ["B", 0.1588, 0.598, 0.9495], ["In", 0.1693, 0.4576, 0.8373], ["In", 0.3772, 0.0622, 0.7042], ["B", 0.9898, 0.6802, 0.848], ["O", 0.837, 0.1807, 0.6229], ["O", 0.1223, 0.274, 0.6788], ["O", 0.7264, 0.7982, 0.8998], ["N", 0.7009, 0.356, 0.7872], ["O", 0.1852, 0.83, 0.7083], ["O", 0.47, 0.0037, 0.8598], ["In", 0.5781, 0.5584, 0.8822], ["In", 0.7132, 0.6099, 0.7047], ["O", 0.6786, 0.3334, 0.9655], ["In", 0.1701, 0.4735, 0.7419], ["O", 0.3359, 0.6639, 0.6225], ["O", 0.7238, 0.0196, 0.8337], ["O", 0.0507, 0.8283, 0.8469], ["N", 0.197, 0.2845, 0.8562], ["B", 0.404, 0.6013, 0.789], ["O", 0.4567, 0.7896, 0.6776], ["N", 0.9427, 0.3077, 0.7401], ["O", 0.8294, 0.6807, 0.6225], ["O", 0.7568, 0.6358, 0.8298], ["O", 0.3318, 0.4881, 0.8072], ["O", 0.8511, 0.6026, 0.7717], ["O", 0.1695, 0.3395, 0.6227], ["O", 0.4922, 0.4907, 0.6205], ["In", 0.5492, 0.1374, 0.7729], ["O", 0.1524, 0.832, 0.6214], ["O", 0.4648, 0.5844, 0.7641], ["O", 0.566, 0.6777, 0.8476], ["N", 0.9666, 0.0274, 0.7518], ["O", 0.7412, 0.447, 0.6802], ["O", 0.6512, 0.1155, 0.6583], ["O", 0.8373, 0.1651, 0.9645], ["B", 0.4198, 0.7227, 0.7052], ["In", 0.0029, 0.7729, 0.7416], ["In", 0.6672, 0.0198, 0.9396], ["In", 0.9142, 0.5931, 0.9154], ["B", 0.7936, 0.2053, 0.6486], ["In", 0.2179, 0.772, 0.8035], ["O", 0.9941, 0.5954, 0.719], ["B", 0.7706, 0.9327, 0.8895], ["In", 0.5309, 0.3527, 0.9416], ["O", 0.4532, 0.7704, 0.9186], ["O", 0.6049, 0.138, 0.7168], ["In", 0.4349, 0.3782, 0.7478], ["O", 0.5207, 0.8142, 0.7252], ["O", 0.3418, 0.1867, 0.9629], ["N", 0.6003, 0.8069, 0.9613], ["O", 0.4944, 0.9881, 0.6194], ["B", 0.666, 0.69, 0.8275], ["In", 0.9089, 0.5894, 0.6519], ["N", 0.6529, 0.4506, 0.7391], ["In", 0.6349, 0.8197, 0.763], ["In", 0.9372, 0.4569, 0.7866], ["O", 0.0129, 0.0171, 0.6243], ["N", 0.7393, 0.0417, 0.8978], ["In", 0.272, 0.7865, 0.6489]]}, "structure_after_r2scan": {"lattice_angstrom": [[9.228, 5.328, 0.0], [-9.228, 5.328, 0.0], [0.0, 0.0, 46.671]], "sites_fractional": [["Si", 0.999, 0.4977, 0.5869], ["Si", 0.1643, 0.8333, 0.5871], ["Si", 0.0015, 0.9998, 0.5881], ["Si", 0.1669, 0.3334, 0.5877], ["Si", 0.3322, 0.6643, 0.5865], ["Si", 0.3372, 0.1683, 0.5869], ["Si", 0.4989, 0.4959, 0.5856], ["Si", 0.6658, 0.8299, 0.5882], ["Si", 0.4986, 0.9983, 0.5847], ["Si", 0.6667, 0.3351, 0.5882], ["Si", 0.8328, 0.6664, 0.587], ["Si", 0.8313, 0.1659, 0.5875], ["C", 0.1663, 0.666, 0.574], ["C", 0.3323, 0.9995, 0.5733], ["C", 0.1673, 0.1664, 0.5746], ["C", 0.332, 0.4986, 0.5734], ["C", 0.5005, 0.8311, 0.5737], ["C", 0.5016, 0.332, 0.5729], ["C", 0.6661, 0.6659, 0.5736], ["C", 0.8329, 0.999, 0.5753], ["C", 0.6667, 0.1674, 0.5741], ["C", 0.8335, 0.5, 0.574], ["C", 0.9986, 0.834, 0.5737], ["C", 0.9992, 0.3309, 0.5741], ["Si", 0.1666, 0.6665, 0.5334], ["Si", 0.3328, 0.0, 0.5331], ["Si", 0.1666, 0.1664, 0.5336], ["Si", 0.3326, 0.4995, 0.5331], ["Si", 0.5002, 0.8323, 0.5331], ["Si", 0.5006, 0.3329, 0.533], ["Si", 0.6667, 0.6668, 0.5333], ["Si", 0.8332, 0.9995, 0.5338], ["Si", 0.667, 0.1675, 0.5333], ["Si", 0.8331, 0.5, 0.5335], ["Si", 0.9996, 0.8336, 0.5334], ["Si", 0.9999, 0.3328, 0.5334], ["C", 0.1667, 0.5, 0.5199], ["C", 0.3333, 0.8333, 0.5199], ["C", 0.1667, 1.0, 0.5199], ["C", 0.3333, 0.3333, 0.5199], ["C", 0.5, 0.6667, 0.5199], ["C", 0.5, 0.1667, 0.5199], ["C", 0.6667, 0.5, 0.5199], ["C", 0.8333, 0.8333, 0.5199], ["C", 0.6667, 1.0, 0.5199], ["C", 0.8333, 0.3333, 0.5199], ["C", 0.0, 0.6667, 0.5199], ["C", 0.0, 0.1667, 0.5199], ["Si", 0.1667, 0.5, 0.4793], ["Si", 0.3333, 0.8333, 0.4793], ["Si", 0.1667, 1.0, 0.4793], ["Si", 0.3333, 0.3333, 0.4793], ["Si", 0.5, 0.6667, 0.4793], ["Si", 0.5, 0.1667, 0.4793], ["Si", 0.6667, 0.5, 0.4793], ["Si", 0.8333, 0.8333, 0.4793], ["Si", 0.6667, 1.0, 0.4793], ["Si", 0.8333, 0.3333, 0.4793], ["Si", 0.0, 0.6667, 0.4793], ["Si", 0.0, 0.1667, 0.4793], ["C", 0.1667, 0.6667, 0.4658], ["C", 0.3333, 0.0, 0.4658], ["C", 0.1667, 0.1667, 0.4658], ["C", 0.3333, 0.5, 0.4658], ["C", 0.5, 0.8333, 0.4658], ["C", 0.5, 0.3333, 0.4658], ["C", 0.6667, 0.6667, 0.4658], ["C", 0.8333, 0.0, 0.4658], ["C", 0.6667, 0.1667, 0.4658], ["C", 0.8333, 0.5, 0.4658], ["C", 0.0, 0.8333, 0.4658], ["C", 0.0, 0.3333, 0.4658], ["Si", 0.1667, 0.6667, 0.4253], ["Si", 0.3333, 0.0, 0.4253], ["Si", 0.1667, 0.1667, 0.4253], ["Si", 0.3333, 0.5, 0.4253], ["Si", 0.5, 0.8333, 0.4253], ["Si", 0.5, 0.3333, 0.4253], ["Si", 0.6667, 0.6667, 0.4253], ["Si", 0.8333, 0.0, 0.4253], ["Si", 0.6667, 0.1667, 0.4253], ["Si", 0.8333, 0.5, 0.4253], ["Si", 0.0, 0.8333, 0.4253], ["Si", 0.0, 0.3333, 0.4253], ["C", 1.0, 0.5, 0.412], ["C", 0.1667, 0.8333, 0.412], ["C", 0.0, 0.0, 0.412], ["C", 0.1667, 0.3333, 0.412], ["C", 0.3333, 0.6667, 0.412], ["C", 0.3333, 0.1667, 0.412], ["C", 0.5, 0.5, 0.412], ["C", 0.6667, 0.8333, 0.412], ["C", 0.5, 1.0, 0.412], ["C", 0.6667, 0.3333, 0.412], ["C", 0.8333, 0.6667, 0.412], ["C", 0.8333, 0.1667, 0.412], ["Si", 1.0, 0.5, 0.3714], ["Si", 0.1667, 0.8333, 0.3714], ["Si", 0.0, 0.0, 0.3714], ["Si", 0.1667, 0.3333, 0.3714], ["Si", 0.3333, 0.6667, 0.3714], ["Si", 0.3333, 0.1667, 0.3714], ["Si", 0.5, 0.5, 0.3714], ["Si", 0.6667, 0.8333, 0.3714], ["Si", 0.5, 1.0, 0.3714], ["Si", 0.6667, 0.3333, 0.3714], ["Si", 0.8333, 0.6667, 0.3714], ["Si", 0.8333, 0.1667, 0.3714], ["C", 0.1667, 0.6667, 0.3579], ["C", 0.3333, 0.0, 0.3579], ["C", 0.1667, 0.1667, 0.3579], ["C", 0.3333, 0.5, 0.3579], ["C", 0.5, 0.8333, 0.3579], ["C", 0.5, 0.3333, 0.3579], ["C", 0.6667, 0.6667, 0.3579], ["C", 0.8333, 0.0, 0.3579], ["C", 0.6667, 0.1667, 0.3579], ["C", 0.8333, 0.5, 0.3579], ["C", 0.0, 0.8333, 0.3579], ["C", 0.0, 0.3333, 0.3579], ["H", 0.1667, 0.6667, 0.3349], ["H", 0.3333, 0.0, 0.3349], ["H", 0.1667, 0.1667, 0.3349], ["H", 0.3333, 0.5, 0.3349], ["H", 0.5, 0.8333, 0.3349], ["H", 0.5, 0.3333, 0.3349], ["H", 0.6667, 0.6667, 0.3349], ["H", 0.8333, 0.0, 0.3349], ["H", 0.6667, 0.1667, 0.3349], ["H", 0.8333, 0.5, 0.3349], ["H", 0.0, 0.8333, 0.3349], ["H", 0.0, 0.3333, 0.3349], ["Si", 0.0071, 0.5043, 0.0014], ["Si", 0.1663, 0.8383, 0.9999], ["Si", 0.9976, 0.9952, 0.0008], ["Si", 0.1679, 0.337, 0.9997], ["Si", 0.3299, 0.6679, 0.0002], ["Si", 0.3361, 0.1691, 0.9994], ["Si", 0.5023, 0.4996, 0.9997], ["Si", 0.6525, 0.8261, 0.9987], ["Si", 0.5023, 0.0049, 0.9985], ["Si", 0.6751, 0.334, 0.0], ["Si", 0.8428, 0.6708, 0.9989], ["Si", 0.8367, 0.1676, 0.9989], ["C", 0.1687, 0.6726, 0.0143], ["C", 0.3351, 0.0031, 0.0124], ["C", 0.1661, 0.1665, 0.0124], ["C", 0.3359, 0.502, 0.0131], ["C", 0.4961, 0.835, 0.0134], ["C", 0.5031, 0.3333, 0.0128], ["C", 0.6697, 0.6674, 0.012], ["C", 0.8289, 0.9948, 0.0118], ["C", 0.6701, 0.1668, 0.0135], ["C", 0.8383, 0.5032, 0.0131], ["C", 0.0011, 0.8345, 0.0147], ["C", 0.0015, 0.3342, 0.0135], ["Si", 0.1674, 0.6684, 0.0542], ["Si", 0.3339, 0.0005, 0.0534], ["Si", 0.1667, 0.1665, 0.0536], ["Si", 0.3337, 0.5004, 0.0537], ["Si", 0.4992, 0.8338, 0.0537], ["Si", 0.5004, 0.333, 0.0536], ["Si", 0.6677, 0.6672, 0.0533], ["Si", 0.8317, 0.9983, 0.0532], ["Si", 0.6673, 0.1664, 0.0536], ["Si", 0.8342, 0.5008, 0.0537], ["Si", 0.9998, 0.8331, 0.0544], ["Si", 0.9999, 0.3332, 0.0538], ["C", 0.1667, 0.5, 0.0673], ["C", 0.3333, 0.8333, 0.0673], ["C", 0.1667, 1.0, 0.0673], ["C", 0.3333, 0.3333, 0.0673], ["C", 0.5, 0.6667, 0.0673], ["C", 0.5, 0.1667, 0.0673], ["C", 0.6667, 0.5, 0.0673], ["C", 0.8333, 0.8333, 0.0673], ["C", 0.6667, 1.0, 0.0673], ["C", 0.8333, 0.3333, 0.0673], ["C", 0.0, 0.6667, 0.0673], ["C", 0.0, 0.1667, 0.0673], ["Si", 0.1667, 0.5, 0.1079], ["Si", 0.3333, 0.8333, 0.1079], ["Si", 0.1667, 1.0, 0.1079], ["Si", 0.3333, 0.3333, 0.1079], ["Si", 0.5, 0.6667, 0.1079], ["Si", 0.5, 0.1667, 0.1079], ["Si", 0.6667, 0.5, 0.1079], ["Si", 0.8333, 0.8333, 0.1079], ["Si", 0.6667, 1.0, 0.1079], ["Si", 0.8333, 0.3333, 0.1079], ["Si", 0.0, 0.6667, 0.1079], ["Si", 0.0, 0.1667, 0.1079], ["C", 0.1667, 0.6667, 0.1214], ["C", 0.3333, 0.0, 0.1214], ["C", 0.1667, 0.1667, 0.1214], ["C", 0.3333, 0.5, 0.1214], ["C", 0.5, 0.8333, 0.1214], ["C", 0.5, 0.3333, 0.1214], ["C", 0.6667, 0.6667, 0.1214], ["C", 0.8333, 0.0, 0.1214], ["C", 0.6667, 0.1667, 0.1214], ["C", 0.8333, 0.5, 0.1214], ["C", 0.0, 0.8333, 0.1214], ["C", 0.0, 0.3333, 0.1214], ["Si", 0.1667, 0.6667, 0.1619], ["Si", 0.3333, 0.0, 0.1619], ["Si", 0.1667, 0.1667, 0.1619], ["Si", 0.3333, 0.5, 0.1619], ["Si", 0.5, 0.8333, 0.1619], ["Si", 0.5, 0.3333, 0.1619], ["Si", 0.6667, 0.6667, 0.1619], ["Si", 0.8333, 0.0, 0.1619], ["Si", 0.6667, 0.1667, 0.1619], ["Si", 0.8333, 0.5, 0.1619], ["Si", 0.0, 0.8333, 0.1619], ["Si", 0.0, 0.3333, 0.1619], ["C", 1.0, 0.5, 0.1752], ["C", 0.1667, 0.8333, 0.1752], ["C", 0.0, 0.0, 0.1752], ["C", 0.1667, 0.3333, 0.1752], ["C", 0.3333, 0.6667, 0.1752], ["C", 0.3333, 0.1667, 0.1752], ["C", 0.5, 0.5, 0.1752], ["C", 0.6667, 0.8333, 0.1752], ["C", 0.5, 1.0, 0.1752], ["C", 0.6667, 0.3333, 0.1752], ["C", 0.8333, 0.6667, 0.1752], ["C", 0.8333, 0.1667, 0.1752], ["Si", 1.0, 0.5, 0.2158], ["Si", 0.1667, 0.8333, 0.2158], ["Si", 0.0, 0.0, 0.2158], ["Si", 0.1667, 0.3333, 0.2158], ["Si", 0.3333, 0.6667, 0.2158], ["Si", 0.3333, 0.1667, 0.2158], ["Si", 0.5, 0.5, 0.2158], ["Si", 0.6667, 0.8333, 0.2158], ["Si", 0.5, 1.0, 0.2158], ["Si", 0.6667, 0.3333, 0.2158], ["Si", 0.8333, 0.6667, 0.2158], ["Si", 0.8333, 0.1667, 0.2158], ["C", 0.1667, 0.6667, 0.2293], ["C", 0.3333, 0.0, 0.2293], ["C", 0.1667, 0.1667, 0.2293], ["C", 0.3333, 0.5, 0.2293], ["C", 0.5, 0.8333, 0.2293], ["C", 0.5, 0.3333, 0.2293], ["C", 0.6667, 0.6667, 0.2293], ["C", 0.8333, 0.0, 0.2293], ["C", 0.6667, 0.1667, 0.2293], ["C", 0.8333, 0.5, 0.2293], ["C", 0.0, 0.8333, 0.2293], ["C", 0.0, 0.3333, 0.2293], ["H", 0.1667, 0.6667, 0.2522], ["H", 0.3333, 0.0, 0.2522], ["H", 0.1667, 0.1667, 0.2522], ["H", 0.3333, 0.5, 0.2522], ["H", 0.5, 0.8333, 0.2522], ["H", 0.5, 0.3333, 0.2522], ["H", 0.6667, 0.6667, 0.2522], ["H", 0.8333, 0.0, 0.2522], ["H", 0.6667, 0.1667, 0.2522], ["H", 0.8333, 0.5, 0.2522], ["H", 0.0, 0.8333, 0.2522], ["H", 0.0, 0.3333, 0.2522], ["O", 0.2931, 0.4289, 0.8937], ["O", 0.681, 0.7367, 0.8076], ["O", 0.0282, 0.856, 0.9202], ["In", 0.4938, 0.807, 0.8327], ["In", 0.1496, 0.1712, 0.9443], ["B", 0.2134, 0.2904, 0.8824], ["In", 0.2637, 0.6301, 0.8907], ["O", 0.9757, 0.5791, 0.8279], ["O", 0.1808, 0.1701, 0.901], ["In", 0.4898, 0.6384, 0.6476], ["In", 0.1652, 0.0405, 0.772], ["B", 0.8446, 0.9819, 0.8377], ["O", 0.4214, 0.699, 0.7914], ["B", 0.3864, 0.9943, 0.8405], ["N", 0.8565, 0.8355, 0.7548], ["O", 0.393, 0.9644, 0.6644], ["O", 0.2756, 0.5793, 0.7152], ["In", 0.516, 0.3456, 0.6534], ["B", 0.7017, 0.4252, 0.7645], ["N", 0.0854, 0.5959, 0.673], ["O", 0.3492, 0.208, 0.7901], ["O", 0.9277, 0.9902, 0.8149], ["N", 0.1247, 0.6058, 0.9217], ["N", 0.6645, 0.4887, 0.9118], ["N", 0.5029, 0.5105, 0.6787], ["In", 0.7116, 0.4025, 0.8595], ["O", 0.3479, 0.1785, 0.622], ["O", 0.1984, 0.2752, 0.7431], ["O", 0.4993, 0.3609, 0.8602], ["O", 0.8673, 0.7102, 0.68], ["O", 0.8788, 0.9557, 0.8654], ["O", 0.5073, 0.0155, 0.9637], ["In", 0.6949, 0.6863, 0.9408], ["O", 0.6705, 0.3421, 0.6234], ["B", 0.0215, 0.847, 0.952], ["B", 0.5089, 0.0167, 0.6469], ["O", 0.0062, 0.9776, 0.9643], ["O", 0.1091, 0.5353, 0.781], ["In", 0.0819, 0.4051, 0.6564], ["In", 0.8955, 0.7642, 0.8048], ["N", 0.0941, 0.823, 0.7835], ["O", 0.8649, 0.276, 0.6692], ["In", 0.3369, 0.2577, 0.8313], ["In", 0.7004, 0.1309, 0.8667], ["O", 0.9552, 0.2747, 0.8119], ["B", 0.0837, 0.6511, 0.7012], ["N", 0.879, 0.7034, 0.9612], ["O", 0.3495, 0.0743, 0.7463], ["O", 0.1709, 0.3422, 0.9649], ["In", 0.6347, 0.9504, 0.6984], ["In", 0.1852, 0.1639, 0.6487], ["B", 0.4471, 0.7148, 0.947], ["O", 0.2955, 0.0446, 0.8478], ["O", 0.9958, 0.4888, 0.6218], ["O", 0.0385, 0.5249, 0.967], ["O", 0.6639, 0.8212, 0.6242], ["In", 0.0904, 0.97, 0.8776], ["N", 0.3136, 0.6628, 0.9627], ["O", 0.3378, 0.1793, 0.6802], ["O", 0.1463, 0.8507, 0.9652], ["In", 0.8836, 0.1156, 0.7791], ["In", 0.9972, 0.1315, 0.7147], ["O", 0.5149, 0.5003, 0.9644], ["O", 0.8251, 0.9693, 0.685], ["In", 0.7712, 0.3099, 0.7142], ["N", 0.2656, 0.6496, 0.8452], ["O", 0.6592, 0.9851, 0.7726], ["O", 0.9163, 0.5704, 0.8768], ["In", 0.842, 0.8421, 0.6509], ["O", 0.3988, 0.9494, 0.812], ["B", 0.165, 0.5985, 0.9503], ["In", 0.1567, 0.4224, 0.8319], ["In", 0.3527, 0.0253, 0.7044], ["B", 0.9755, 0.6513, 0.853], ["O", 0.8284, 0.1664, 0.623], ["O", 0.1084, 0.2488, 0.6788], ["O", 0.7367, 0.7844, 0.9], ["N", 0.677, 0.3004, 0.7812], ["O", 0.1588, 0.7976, 0.7094], ["O", 0.4706, 0.9707, 0.8599], ["In", 0.5252, 0.5367, 0.8877], ["In", 0.6809, 0.5676, 0.7042], ["O", 0.6929, 0.3399, 0.9655], ["In", 0.1302, 0.4369, 0.7441], ["O", 0.3329, 0.6596, 0.6224], ["O", 0.7187, 0.9898, 0.8355], ["O", 0.0294, 0.7974, 0.8494], ["N", 0.1638, 0.2523, 0.8541], ["B", 0.4025, 0.56, 0.7882], ["O", 0.4332, 0.7538, 0.68], ["N", 0.9146, 0.2561, 0.7378], ["O", 0.8312, 0.67, 0.6223], ["O", 0.7343, 0.5911, 0.8355], ["O", 0.3226, 0.4447, 0.8051], ["O", 0.8185, 0.5581, 0.774], ["O", 0.1672, 0.3308, 0.6233], ["O", 0.4923, 0.4849, 0.6201], ["In", 0.53, 0.0845, 0.7706], ["O", 0.1548, 0.8342, 0.6216], ["O", 0.4784, 0.546, 0.7656], ["O", 0.55, 0.6526, 0.8502], ["N", 0.959, 0.9905, 0.7519], ["O", 0.7115, 0.4045, 0.6806], ["O", 0.6429, 0.0823, 0.6595], ["O", 0.8469, 0.1611, 0.9644], ["B", 0.4047, 0.6867, 0.7077], ["In", 0.9776, 0.7243, 0.7447], ["In", 0.6724, 0.012, 0.9413], ["In", 0.9262, 0.6007, 0.9233], ["B", 0.7825, 0.1802, 0.6492], ["In", 0.1942, 0.7271, 0.807], ["O", 0.9815, 0.5571, 0.721], ["B", 0.7763, 0.9175, 0.8901], ["In", 0.5315, 0.3338, 0.9425], ["O", 0.4526, 0.6969, 0.9177], ["O", 0.5776, 0.0881, 0.7182], ["In", 0.4111, 0.331, 0.7503], ["O", 0.526, 0.7668, 0.725], ["O", 0.3374, 0.1817, 0.963], ["N", 0.6002, 0.7982, 0.9612], ["O", 0.4905, 0.9839, 0.6194], ["B", 0.6487, 0.6511, 0.8316], ["In", 0.8745, 0.5426, 0.6514], ["N", 0.6309, 0.4116, 0.7373], ["In", 0.6312, 0.7775, 0.7642], ["In", 0.8912, 0.415, 0.7957], ["O", 0.005, 0.0031, 0.6244], ["N", 0.742, 0.0237, 0.8993], ["In", 0.2468, 0.7585, 0.6492]]}, "definitions": "The barrier for holes is the channel's valence edge less the insulator's, and that for electrons is the insulator's conduction edge less the channel's. By our own rule, the glass's valence edge passes over one filled level for every 20 anions, which in oxides usually puts it 0.2 to 0.7 eV under the highest, and with nitrogen can put it further. Its conduction edge passes over up to as many empty levels that are spread over fewer than ten atoms.", "notes_on_the_results": {"known_limit": "Against 12 measured cases on GaN and SiC, ten of this method's conduction edges were within about 0.8 eV, as often high as low. MgO's was about 3 eV too low, and that of an oxide of Al and Ti 1.5 eV too high. So a change in the barrier for electrons between insulators was no better than predicting none. "}, "run_times": ["r²SCAN and HSE06 on the channel's crystal (8 atoms): 8 s on 16 vCPUs (Intel Xeon).", "melt, quench and vibrations of the glass with PET-MAD, 6 runs (125 atoms): 2,377 to 2,648 s each on 4 vCPUs (AMD EPYC).", "r²SCAN relaxation of the glass in the DFT code, 6 runs (125 atoms): 367 to 990 s each on 16 vCPUs (AMD EPYC, Intel Xeon).", "levels of the glass in the DFT code, once with HSE06 and twice with dielectric-dependent PBE0, 5 runs (125 atoms): 336 to 1,055 s each on 16 vCPUs (AMD EPYC, Intel Xeon).", "melt and quench of the insulator on the channel with PET-MAD, 10 runs (297 atoms): 1,058 to 1,711 s each on 16 vCPUs (AMD EPYC, Intel Xeon).", "r²SCAN relaxation of the stack in the DFT code, 10 runs (393 atoms): 274 to 633 s each on 16 vCPUs (AMD EPYC, Intel Xeon)."]}